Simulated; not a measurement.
{"step": "CH3CH* → CH3* + CH*", "face": "Cu(111)", "about": "Part of a network of reactions for the thermal atomic layer deposition of Cu on itself. The slab was cut from the crystal at rev-vdW-DF2's lattice (a = 3.608 Å), and is 6.2 Å thick, with its lowest 50% of atoms held. In rev-vdW-DF2's tests of this slab with Cl, CO and an adatom, a finer k-mesh than the energies' moved an energy of adsorption by up to 0.02 eV (1.4%), a wider cell (where the site was the same) by 0.03 eV (2.2%), and more held layers by 0.04 eV (3.0%), where the percentages are of those energies' mean size.", "method": "Plane-wave PAW DFT in our DFT code. rev-vdW-DF2 made the structures and vibrations, from starts that learned potentials proposed, and r²SCAN+rVV10, optB88-vdW and RPBE are single points on those structures. optB88-vdW is close kin to rev-vdW-DF2, so their agreement shows little, and RPBE has no dispersion, so it binds large fragments too weakly. A star marks what is adsorbed. Each fragment is alone in its cell on a clean face, where a film that grows is crowded and rough. Energies are electronic, with no zero-point energy unless they say so. The slab is Cu64, with its lowest 32 atoms held, in a cell of 0.90 nm² by 22.5 Å, with a dipole correction. Its k-mesh is 2×2 shifted for structures and 4×4 shifted for energies, which are extrapolated from a Gaussian smearing of 0.2 eV. Each energy had a search for lower electronic states. rev-vdW-DF2's also tested for a magnet, and the other methods have spin only where it found one. Wavenumbers are with the slab held still, so by the reduced mass the stretch of a bond to one of its atoms is too low, by up to about half where that atom is much the lighter. Reactants and products are each at their lowest found, and apart, from runs that aren't among those timed here. Atoms count as bonded within 1.22 times the sum of their covalent radii plus 0.1 Å, and hollows of different stacking aren't told apart.", "search": "The learned potential PET-MAD began 18 scans and 40 guesses with the bonds half made, and refined the lowest, which it also tried at 24 other places. Another learned potential climbed from 32 copies of the lowest tops. DFT tried 2 of the lowest paths, and a lower one may exist. Moves between sites and conformers are taken to be faster than the step. One calculator jumped between all these structures, which is the likely cause of any warning on its trajectory's energy.", "known_errors": ["Against 15 barriers of small molecules on Ru, Rh, Ir and NiAl, derived from measurements (three are those of functionals that match molecular beams, one of them RPBE), the mean absolute error was 0.41 eV (46% of the mean size) in rev-vdW-DF2, 0.50 (55%) in r²SCAN+rVV10, 0.35 (39%) in optB88-vdW and 0.16 (18%) in RPBE. On average rev-vdW-DF2 put the 7 from the gas 0.56 eV (77%) too low, the 5 splittings on the surface 0.29 eV (31%) too low and the 3 recombinations 0.28 eV (22%) too high. In rev-vdW-DF2, 29 differences between them of over 0.2 eV (0.87 on average) were 58% off, and 86% had the right sign. So rev-vdW-DF2 missed our pass mark (0.2 eV and 25%, with differences under 50% off and 85% right in sign). RPBE met it. Trends between faces are barely tested. No measured case had a halogen, a precursor or a large ligand, or was on Mo or a silicide.", "A random 162 steps were searched again on PET-MAD alone, about three times as hard and from another seed. In rev-vdW-DF2 its top was over 0.1 eV lower (about 14% of a typical barrier) in 24, and that much higher in 11. Only 10 of the lower ones were converged saddles that lead to the products, and those were at most 0.5 eV lower.", "As a test of the program alone, VASP made r²SCAN+rVV10 single points on the same structures for 1099 steps of smaller fragments without spin. Its barriers differed from our DFT code's by a mean 0.004 eV (0.6% of their mean size), and by at most 0.03."], "outcome": "The top is a saddle that was converged on DFT's forces, with a negative curvature along its mode. DFT relaxations from its two sides gave the structures before and after it. Those could stop at 0.05 eV/Å, so either may be a shelf and no true minimum.", "top_above_the_reactants_eV": {"rev-vdW-DF2": 1.32, "r²SCAN+rVV10": 1.32, "optB88-vdW": 1.32, "RPBE": 1.4, "range": "0.08 eV, 6% of their mean size (0.00 eV without RPBE)"}, "reaction_energy_eV": {"rev-vdW-DF2": 0.79, "r²SCAN+rVV10": 0.63, "optB88-vdW": 0.83, "RPBE": 0.93, "range": "0.30 eV, 38% of their mean size (0.20 eV without RPBE)", "signs": "agree"}, "rates": {"about": "By transition-state theory, at kT/h over the highest in free energy of the top and the two sides, with no tunnelling, diffusion or count of equivalent paths. Where two fragments meet, a constant is per site, and is to be multiplied by both coverages. The adsorbate's atoms vibrate harmonically on a rigid slab, with imaginary modes and those under 50 cm⁻¹ raised to that, which understates the entropy of what is loosely bound.", "°C": [200, 300, 400], "forward": {"rev-vdW-DF2_zero_point_change_to_the_top_eV": -0.05, "rev-vdW-DF2_prefactor_over_the_top_at_300_°C_per_s": "2.8e+12", "log10_rate_constant_per_s": {"rev-vdW-DF2": [-1.1, 1.3, 3.0], "r²SCAN+rVV10": [-1.1, 1.3, 3.0], "optB88-vdW": [-1.1, 1.3, 3.0], "RPBE": [-1.9, 0.6, 2.4], "range": [0.8, 0.7, 0.6], "range_without_RPBE": [0.0, 0.0, 0.0]}}, "backward": {"rev-vdW-DF2_zero_point_change_to_the_top_eV": 0.05, "rev-vdW-DF2_prefactor_over_the_top_at_300_°C_per_s": "5.9e+12", "log10_rate_constant_per_s": {"rev-vdW-DF2": [6.6, 7.7, 8.5], "r²SCAN+rVV10": [4.8, 6.2, 7.2], "optB88-vdW": [7.1, 8.1, 8.8], "RPBE": [7.3, 8.3, 8.9], "range": [2.5, 2.1, 1.7], "range_without_RPBE": [2.3, 1.9, 1.6]}}}, "in_rev-vdW-DF2": {"apart": {"CH3CH*": "C to 3 Cu", "CH3*": "C to 3 Cu", "CH*": "C to 3 Cu"}, "along_the_path": {"before": {"eV_against_the_top_on_the_structures_mesh": -1.22, "parting_C1–C3_Å": 1.52, "bonded": "C to 3 Cu"}, "top": {"eV_against_the_top_on_the_structures_mesh": 0.0, "parting_C1–C3_Å": 2.23, "bonded": "C to 3 Cu; C to 1 Cu"}, "after": {"eV_against_the_top_on_the_structures_mesh": -0.35, "parting_C1–C3_Å": 3.64, "bonded": "C to 3 Cu; C to 2 Cu"}}, "at_the_top": {"bonds_to_the_slab_Å": {"C1–Cu(s)": [1.9, 1.93, 1.93], "C3–Cu(s)": [2.08]}, "own_bonds_Å": {"C1–H2": 1.09, "C3–H4": 1.09, "C3–H5": 1.1, "C3–H6": 1.09}, "bader_charge_e": -0.54, "bader_charges_e": {"C1": -0.52, "H2": 0.07, "C3": -0.17, "H4": 0.03, "H5": 0.02, "H6": 0.03}, "work_function_eV": {"clean": 5.02, "with_it": 4.62}, "d_band_centre_of_the_bonded_atoms_when_clean_eV": -2.44, "largest_move_of_a_slab_atom_Å": 0.35, "wavenumbers_cm-1": "245i 81 178 304 356 401 502 572 681 750 952 1114 1383 1395 2914 3037 3048 3107", "structure_Å": "C1 0.00 0.00 1.28; H2 0.33 -0.19 2.31; C3 -1.67 0.96 2.41; H4 -0.95 1.60 2.93; H5 -2.61 1.52 2.26; H6 -1.87 0.03 2.93; Cu(s) 1.20 0.87 0.04; Cu(s) -0.15 -1.47 0.04; Cu(s) -1.43 0.83 0.35"}}, "run_times": ["a search for a fragment's poses with the learned potential PET-MAD (70 atoms): 349 s on 16 vCPUs (Intel Xeon).", "a search for a step's saddles with the learned potential PET-MAD (70 atoms): 1,142 s on 16 vCPUs (AMD EPYC).", "rev-vdW-DF2 search for a saddle and its ends in our DFT code, with the learned potential PET-MAD choosing the steps (70 atoms): 1,215 s on 16 vCPUs (Intel Xeon).", "rev-vdW-DF2 relaxation of a slab in our DFT code (64 atoms): 33 s on 16 vCPUs (AMD EPYC).", "rev-vdW-DF2 single point on a slab in our DFT code, with a search for lower electronic states, 3 runs (64 to 70 atoms): 61 to 428 s each on 16 vCPUs (AMD EPYC, Intel Xeon).", "r²SCAN+rVV10 single point on a slab in our DFT code, with a search for lower electronic states, 2 runs (64 to 70 atoms): 156 to 498 s each on 16 vCPUs (AMD EPYC, Intel Xeon).", "optB88-vdW single point on a slab in our DFT code, with a search for lower electronic states, 2 runs (64 to 70 atoms): 49 to 51 s each on 16 vCPUs (AMD EPYC).", "RPBE single point on a slab in our DFT code, with a search for lower electronic states, 2 runs (64 to 70 atoms): 40 to 42 s each on 16 vCPUs (AMD EPYC).", "searches for saddles and their ends with a learned potential, and not DFT (70 atoms): 21 s on one shared H100.", "rev-vdW-DF2 force constants of an adsorbate by finite differences in our DFT code (70 atoms): 459 s on 16 vCPUs (AMD EPYC)."]}